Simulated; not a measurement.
{"formula": "Y2PdO4", "space_group": "Pbca", "property": "band gap", "method": {"name": "HSE06, without phonons or spin–orbit coupling, but for the values that name the coupling", "program": "dft", "known_error": "We have no test on such crystals, and in our tests on nine compounds of Pd, Pt or Ir without moments, none an oxide, fluoride or chloride, HSE06 missed the measured gap by 0.3 eV on average, either way."}, "notes": ["Coordinates of k are in the reciprocal axes of the conventional cell."], "structure": {"cell": {"a": 5.54, "b": 5.563, "c": 11.919}, "sites": [["Y", "8c", 0.0089, 0.0382, 0.3416], ["Pd", "4a", 0, 0, 0], ["O", "8c", 0.1801, 0.6809, 0.9902], ["O", "8c", 0.2421, 0.211, 0.7439]], "relaxed_in": "r²SCAN", "starting_structure": "a calculated one from the Open Quantum Materials Database"}, "values": {"band_gap_eV": 1.92, "gap_type": "indirect", "valence_top_at": "zone-boundary point k = (0.5, 0.5, 0.5)", "conduction_bottom_at": "Γ", "least_direct_gap_eV": 2.03, "least_direct_gap_at": "Γ", "band_gap_with_spin_orbit_eV": 1.89}, "ground_state": {"method": "r²SCAN", "program": "dft", "energy_above_hull_meV_per_atom": 16, "band_gap_eV": 0.67, "magnetic_order": "none"}, "notes_on_the_results": {"notes": ["The gap with spin–orbit coupling is HSE06's, less the 0.03 eV that the coupling takes from the gap in r²SCAN on this structure."]}, "run_times": {"this_property": ["HSE06 single point with band energies (28 atoms, 75 k-points, bands at 3 k-points): 70 s on 16 vCPUs (AMD EPYC).", "r²SCAN+SOC single point with band energies (28 atoms, 48 k-points, with a search for the band edges over many further k-points): 30 s on 16 vCPUs (AMD EPYC).", "Together these used 27 vCPU-minutes.", "Of these, the runs added for a study of the band edges with spin–orbit coupling (methods run: r²SCAN+SOC) used 8.0 vCPU-minutes.", "A calculation may also rest on runs that weren't added for it."]}}